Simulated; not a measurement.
{"property": "adsorption energy", "adsorbate": "SiH3(NSi2H6)", "adsorbate_name": "trisilylamine", "adsorbate_formula": "H9NSi3", "surface": "Ru(0001), with a full layer of H in fcc hollows", "series": ["Adsorption of the monoaminosilanes on Ru(0001), with a full layer of H in fcc hollows, changing the amino group", "Adsorption of SiH3(NSi2H6) on Ru(0001), changing how the surface is ended"], "definition": "The energy of the slab with one adsorbate, less those of the relaxed clean slab and the free adsorbate, so that a negative one means binding. It has no zero-point, thermal or spin–orbit term.", "method": "Plane-wave PAW DFT, with a dipole correction and Gaussian smearing of 0.2 eV, extrapolated to none. r²SCAN+rVV10 relaxed the slabs at a cutoff of 570 eV with a shifted 2×2 mesh, and their energies are single points with a shifted 3×3 mesh. rev-vdW-DF2 and vdW-DF2 each relaxed the lowest structure and its references again, with no search of its own (so a looser form may be lower in it) and with the slab scaled to its own lattice, at 510 eV (570 for vdW-DF2). The free adsorbate is in a box, at Γ with 0.01 eV of smearing, relaxed from a conformer that the learned potential OrbMol chose. The DFT code's cutoffs are the middle of a smooth edge, and its single points have its search for lower electronic states. The slab's runs have no spin.", "slab": "The slab was cut from the bulk crystal, with 4 atomic layers. The lowest 2 are held at the bulk's places. Its cell has 64 Ru and 16 H, and one adsorbate on one side, which is 0.99 per nm².", "search": "The learned potential PET-MAD with D3 and another learned potential proposed poses from 240 starts and 48 further moves. DFT took a few steps in 10 trials, and went on to relax 5. The search was for the whole molecule, and didn't look for its reactions, whose products may lie much lower. Starts were put in contact, so a barrier may lie between the gas and a structure here.", "known_errors": "This sort of face wasn't checked against measurements. On others r²SCAN+rVV10 mostly bound small adsorbates too strongly, with mean errors of 23% for atoms, radicals and CO on bare metals, 31% for other molecules there and 41% on bare conducting compounds. Against the RPA on its own structures, on Cu, Ru, Mo and TiN, r²SCAN+rVV10 bound molecules more strongly by 0.42 eV on average (44%, in 38 cases), and atoms and radicals by 0.45 eV (12%, in 17). rev-vdW-DF2 did so by 21% and 13%. In 70 random cases, two searches that were at least as thorough as this one differed by over 0.05 eV in five (by up to 1.2 eV, or about 50%), and in a sixth only one of them found a minimum with the molecule whole. So a lower structure is missed in a few per cent or more. In 25 cases, 1.3 to 2 times the area moved the energy by 0.02 eV on average (1%), and 0.19 at most. On ten metallic faces two more held layers moved CO's and O's energies by 0.06 eV on average (2%), and by 0.13 at most.", "adsorption_energy_eV": {"r²SCAN+rVV10": -0.58, "rev-vdW-DF2": -0.52, "vdW-DF2": -0.47}, "agreement": "The 3 functionals agree on the sign. They span 0.11 eV, or 19% of r²SCAN+rVV10's value.", "log10_of_the_desorption_rate_per_s": {"about": "Only an estimate, which takes the binding energy for the barrier. Its prefactor of 1e16 per second is assumed, and could be off by two or three powers of ten. Each 0.1 eV of error in the energy is about another, and r²SCAN+rVV10 mostly binds too strongly, so the true rate is probably higher, and may lie outside the range. A reaction may come first.", "150 °C": {"r²SCAN+rVV10": 9, "range_over_the_functionals": [9, 10]}, "300 °C": {"r²SCAN+rVV10": 11, "range_over_the_functionals": [11, 12]}}, "in_r²SCAN+rVV10": {"geometry": {"about": "A bond here is a distance within 0.4 Å of the sum of two covalent radii, or 0.3 Å with H.", "binding": "No atom of it is within bonding distance of the surface, and it has no ordinary hydrogen bond.", "pair_that_comes_nearest_to_a_bond_ang": {"adsorbate H to surface Ru": 3.36}, "height_of_its_lowest_N_over_the_outermost_Ru_ang": 3.89, "largest_move_in_the_slab_but_for_H_ang": {"Ru": 0.01}, "shortest_distance_to_its_periodic_images_ang": 5.63}, "parts_of_the_energy_eV": {"straining_the_slab": 0.0, "straining_the_adsorbate": 0.05, "between_its_periodic_images_without_the_slab": 0.0, "joining_the_two_in_those_shapes": -0.63}, "rVV10's_term_within_the_whole_eV": -0.47, "bader_charges_e": {"net_on_the_adsorbate's_atoms": -0.01}, "dipole_of_the_free_adsorbate_debye": 0.01, "work_function_clean_and_covered_eV": [5.08, 4.99], "d_band_centre_of_the_clean_site_from_the_fermi_level_eV": {"Ru": -1.82}, "other_relaxed_structures": [{"binding": "No atom of it is within bonding distance of the surface, and it has no ordinary hydrogen bond.", "energy_from_the_same_zero_eV": -0.53}, {"binding": "It is split into H8NSi3 (bonded to the surface's Ru) and H (bonded to the surface's Ru). Within the adsorbate 1 Si–H bond opened. Within the slab 1 Ru–H bond opened.", "energy_from_the_same_zero_eV": -0.28}], "structure": {"about": "In Å, from the slab's nearest atom, with z along the outward normal.", "cell_ang": [[10.788, 0.0, 0.0], [-5.394, 9.343, 0.0], [0.0, 0.0, 28.0]], "adsorbate": ["Si 1.33 -0.96 2.99", "H 0.11 -1.49 2.33", "H 1.32 -1.40 4.41", "H 2.55 -1.50 2.34", "Si 2.84 1.64 2.99", "N 1.34 0.78 2.86", "Si -0.16 1.65 2.99", "H 3.92 0.84 2.34", "H 2.71 2.96 2.33", "H 3.22 1.86 4.41", "H -0.54 1.87 4.41", "H -0.01 2.97 2.34", "H -1.24 0.87 2.34"], "nearest_atoms_of_the_slab": ["H 0.00 0.00 0.00", "H 2.69 0.00 0.00", "H 4.05 2.34 -0.01", "H 1.35 2.33 0.00", "H 1.35 -2.35 -0.01", "H -1.36 2.34 -0.01", "H -1.36 -2.34 0.00", "H 0.00 4.68 0.01", "H -2.70 -0.01 0.00", "H 5.40 -0.01 0.00", "H 2.70 4.68 0.00", "H 4.05 -2.34 0.01", "Ru -0.01 -1.56 -1.03", "Ru 2.69 3.12 -1.03", "Ru 0.00 3.12 -1.03", "Ru 4.04 0.78 -1.03", "Ru -1.35 0.78 -1.03", "Ru 2.70 -1.56 -1.03", "Ru 1.34 0.78 -1.03"]}}, "as_the_other_functionals_relaxed_it": {"rev-vdW-DF2": {"lattice_longer_by_percent": 0.5, "distance_from_its_H_to_Ru_ang": 3.44}, "vdW-DF2": {"lattice_longer_by_percent": 3.6, "distance_from_its_H_to_Ru_ang": 3.6}}, "orbital_levels_from_the_vacuum_eV": {"about": "An empty level within 1.2 eV of the vacuum is left out.", "r²SCAN+rVV10": {"free_adsorbate": {"highest_filled": -6.68}}}, "runs_below": "They are those on the slab with its adsorbate, and any that ran out of memory. The references' had like inputs, and are left out with their warnings. The first steps were stopped after six on purpose, which the DFT code can call a failure.", "run_times": ["relaxations with a learned potential, and not DFT (93 atoms): 34 s on one shared H100.", "search for poses with the learned potential PET-MAD-S 1.6.0 and D3 (93 atoms): 1,291 s on 16 vCPUs (AMD EPYC).", "r²SCAN+rVV10 first steps from several poses in the DFT code, 3 runs (93 atoms): 716 to 1,877 s each on 8 vCPUs (AMD EPYC, Intel Xeon).", "r²SCAN+rVV10 relaxation, 3 runs (93 atoms): 132 to 823 s each on 8 vCPUs (AMD EPYC, Intel Xeon).", "r²SCAN+rVV10 single point, 4 runs (93 atoms): 295 to 647 s each on 8 vCPUs (AMD EPYC, Intel Xeon).", "rev-vdW-DF2 relaxation (93 atoms): 144 s on 8 vCPUs (AMD EPYC).", "rev-vdW-DF2 single point (93 atoms): 104 s on 8 vCPUs (AMD EPYC).", "vdW-DF2 relaxation (93 atoms): 255 s on 8 vCPUs (AMD EPYC).", "vdW-DF2 single point (93 atoms): 164 s on 8 vCPUs (Intel Xeon)."]}